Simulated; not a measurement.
{"formula": "PrMgSn", "space_group": "I4/mmm", "property": "orbital make-up of the electronic states", "method": {"name": "r²SCAN, with Löwdin's projections of the states", "program": "our DFT code", "known_error": "In our tests on 61 crystals, our DFT code and VASP agreed within 0.05 eV on a centre and 1 point on a share nine times in ten, but another choice of orbitals often changes a share by 10 to 60% of itself, and typically moves a centre by 0.1 eV, or by 0.3 for an early metal's d and 0.7 for a metal's p."}, "notes": ["Our DFT code projects the states on free atoms' orbitals, made orthogonal by Löwdin's method, and our own script averages over energy, so counts and shares are approximate.", "A shell's centre is the mean energy of the middle 80% of its filled states, over all its element's atoms, and its marks are the means around their 10% and 90% points. Its count includes its share of the bonds, so a formally empty shell has one too.", "Energies are from the Fermi level, and states are counted down to −17 eV. A shell may have gaps between its marks, so its centre is a mean and needn't be a level. Weight in a distant band can pull a mark far out, and the centre too.", "Densities of states are of both spins, and are converged to about 5%, except beside narrow peaks and in dips. Those at the Fermi level are averaged over about 0.1 eV, so beside a steep edge they take in its tail.", "The rest of the states lies in shells that aren't named, such as most elements' outer s, or in no orbital, as between the atoms. Most metals' empty p shells aren't projected on, so their neighbours' counts and shares take in part of that weight.", "The d shell of Pr is wide enough to take in part of the neighbours' states, so its weight in the filled states and at the Fermi level can be too high.", "These states are calculated without spin–orbit coupling, which would split Sn 5p.", "The remaining notes are on the crystal's structure and ground state.", "Pr is calculated as trivalent, with its 4f electrons held in the core, so their moment and levels are left out. Its PAW file is pslibrary's, regenerated with an added f projector that was set by agreement with VASP.", "The ground state's values with spin–orbit coupling are our DFT code's without it, plus the changes that VASP finds in r²SCAN, since our DFT code can't add it with our PAW files that hold 4f electrons in the core."], "caution": "The crystal's structure or ground state is in some doubt; see the notes after the results.", "structure": {"cell": {"a": 4.53, "c": 16.309}, "sites": [["Pr", "4e", 0, 0, 0.1647], ["Mg", "4c", 0, 0.5, 0], ["Sn", "4e", 0, 0, 0.3677]], "relaxed_in": "r²SCAN", "starting_structure": "a calculated one from the Materials Project"}, "values": {"filled_shells": {"Pr 5d": {"electrons_per_atom": 2.4, "centre_eV": -1.53, "lower_mark_eV": -5.2, "upper_mark_eV": -0.3}, "Sn 5s": {"electrons_per_atom": 1.5, "centre_eV": -7.23, "lower_mark_eV": -7.9, "upper_mark_eV": -5.0}, "Sn 5p": {"electrons_per_atom": 3.4, "centre_eV": -1.84, "lower_mark_eV": -3.6, "upper_mark_eV": -0.7}}, "states_at_the_fermi_level_per_eV_per_atom": 0.42, "mean_states_per_eV_per_atom_in_ranges_from_the_fermi_level": {"−1.5 to 0 eV": 0.74, "−0.3 to 0 eV": 0.4, "0 to 0.3 eV": 0.37, "0 to 1.5 eV": 0.37}, "shares_at_the_fermi_level_percent": {"Pr 5d": 65, "Sn 5p": 21, "Sn 5s": 1, "the rest": 13}, "states_at_the_fermi_level_per_eV_per_atom_of_its_element": {"Pr 5d": 0.83, "Sn 5s": 0.011, "Sn 5p": 0.27}}, "ground_state": {"method": "r²SCAN", "program": "our DFT code", "energy_above_hull_meV_per_atom": 0, "magnetic_order_without_4f_moments": "none"}, "notes_on_the_results": {"notes": ["Within 1.5 eV of the Fermi level the density of states, per eV and atom and averaged over about 0.1 eV, is highest (1.12) at −0.90 eV. It stays above half of that from −1.78 to −0.53 eV. Within 1.5 eV of the Fermi level it is lowest (0.30) at +0.45 eV.", "The remaining notes are on the crystal's structure and ground state.", "Learned potentials relaxed some other structures of this formula and put them higher, and DFT didn't calculate them, so one may still be lower."]}, "run_times": {"this_property": ["Our DFT code, r²SCAN single point with density of states (6 atoms, 8×8×8 k-mesh, 15×15×15 k-mesh for the density of states): 8 s on 16 vCPUs (AMD EPYC)."]}}